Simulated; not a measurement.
{"formula": "HfCoNi2", "space_group": "P4/mmm", "property": "barrier to an atom's migration", "of": {"atom": "Ni", "mechanism": "vacancy", "path": "the easiest"}, "method": {"name": "a search for hops in the learned potential PET-OMat, which gave no path to be calculated in r²SCAN", "program": "UPET 0.3.1 and ASE 3.30", "known_error": "For vacancies in eight pure metals in our tests, plain r²SCAN missed measured barriers by 0.12 eV on average."}, "notes": ["Within one search, any second potential only recalculates the energies, with no atom moved, and its figures aren't given here.", "The values leave out spin–orbit coupling.", "The remaining notes are on the crystal's structure and ground state.", "r²SCAN puts the magnetic metals Cr, Fe and Co too low in energy beside many of their compounds, so one that has been made can seem unstable, most of all where that element is among its competing phases.", "r²SCAN can give a metal moments that are too large, or that the real one lacks, and can choose the wrong order."], "caution": "Some of these results are doubtful; see the notes after them.", "values": {"barrier_eV": null}, "structure": {"cell": {"a": 3.655, "c": 3.766}, "sites": [["Hf", "1a", 0, 0, 0], ["Co", "1c", 0.5, 0.5, 0], ["Ni", "2e", 0, 0.5, 0.5]], "relaxed_in": "r²SCAN", "starting_structure": "a calculated one from the Alexandria database"}, "ground_state": {"method": "r²SCAN", "program": "dft", "energy_above_hull_meV_per_atom": 85, "magnetic_order": "ferromagnetic"}, "notes_on_the_results": {"notes": ["No barrier is given, since in the learned potential PET-OMat an atom of Co leaves its own site and fills the vacancy, which is then no longer one of Ni.", "The search ran in the learned potential PET-OMat, in a supercell of 64 atoms that repeats every 10.3 Å, with the crystal's lattice held. The vacancy and its saddles were then relaxed again in a cell of 320 atoms (15.1 Å), whose energies are given.", "The vacancy can rest in several forms. The lowest turned up only along one of the paths, and is on a single site (2 atoms of Co have moved up to 3.8 Å). Another, which is 0.30 eV higher, is on a single site.", "Energies are counted from the vacancy's lowest form. The lowest hops are one of 2.58 Å along ⟨110⟩, with its saddle at 1.23 eV in the smaller cell; one of 3.66 Å along a, at 1.96 eV in the smaller cell; one of 5.25 Å along ⟨101⟩, at 4.13 eV in the smaller cell. A saddle that is given only for the smaller cell couldn't be followed into the larger. Of 7 candidate hops, 4 were followed to a saddle, and 1 of those proved to be several hops in a row. The search dropped 3 of the 7 beforehand, for lying over about 5 eV halfway or for sliding to another resting place.", "As the potential relaxes them, without DFT, the hops that it followed to a saddle cross the crystal in the ab plane at 1.23 eV, which fails a check and may be far off. That figure doesn't count as a value. Every barrier, place, length and energy here, but the perfect crystal's, comes from structures that the learned potential relaxed and DFT didn't."]}, "run_times": {"this_property": ["The learned potential PET-OMat, relaxations and nudged elastic bands for a vacancy's hops, then single points of the smaller cell in MACE-MPA-0 (63 atoms, at least 4 paths, minima and saddles relaxed again with 319 atoms): 28 min on 16 vCPUs (AMD EPYC)."]}}